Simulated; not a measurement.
{"formula": "C18H17FO4", "space_group": "P-1", "property": "spin–orbit splittings at the band edges", "method": {"name": "r²SCAN with spin–orbit coupling", "program": "dft", "known_error": "In our tests on 11 semiconductors with no atom heavier than tellurium, r²SCAN's split-off energies were typically 5% under the measured ones (in Carrier and Wei, arXiv:cond-mat/0403409), while its gaps are usually too narrow, and its spin splittings have had only one test against measurement (Sakano et al., arXiv:1205.3005)."}, "notes": ["The bands, and so the gap, were made self-consistent with spin–orbit coupling, with no atom moved.", "The crystal has an inversion, which with time reversal keeps every level twofold, so no band's spins are split.", "Coordinates of k are in the reciprocal axes of the conventional cell."], "caution": "The crystal's structure or ground state is in some doubt; see the notes after the results.", "values": {"r²SCAN_gap_without_the_coupling_eV": 1.88, "r²SCAN_gap_with_the_coupling_eV": 1.88, "valence_top_at": "Γ", "conduction_bottom_at": "near k = (0.25, 0.29, 0.13)", "valence_spin_splitting_meV": 0, "valence_spin_splitting_coefficient_α_eV_Å": 0, "conduction_spin_splitting_meV": 0, "conduction_spin_splitting_coefficient_α_eV_Å": 0}, "structure": {"cell": {"a": 8.383, "b": 8.685, "c": 10.016, "alpha": 87.84, "beta": 72.46, "gamma": 86.06}, "sites": [["C", "2i", 0.0367, 0.2888, 0.4207], ["C", "2i", 0.0507, 0.1727, 0.0641], ["C", "2i", 0.0533, 0.4214, 0.3355], ["C", "2i", 0.0562, 0.0623, 0.165], ["C", "2i", 0.0667, 0.406, 0.8267], ["C", "2i", 0.0864, 0.5328, 0.724], ["C", "2i", 0.1571, 0.2392, 0.4843], ["C", "2i", 0.1894, 0.3701, 0.8867], ["C", "2i", 0.1907, 0.2573, 0.9948], ["C", "2i", 0.1969, 0.5044, 0.314], ["C", "2i", 0.208, 0.0286, 0.1977], ["C", "2i", 0.2372, 0.9671, 0.7631], ["C", "2i", 0.2977, 0.3234, 0.4582], ["C", "2i", 0.3212, 0.4553, 0.3741], ["C", "2i", 0.3375, 0.2282, 0.0354], ["C", "2i", 0.3472, 0.112, 0.1332], ["C", "2i", 0.3504, 0.8824, 0.3371], ["C", "2i", 0.3928, 0.6937, 0.9734], ["H", "2i", 0.0468, 0.6558, 0.1451], ["H", "2i", 0.0651, 0.8014, 0.9611], ["H", "2i", 0.0742, 0.7751, 0.5627], ["H", "2i", 0.1398, 0.1397, 0.5543], ["H", "2i", 0.211, 0.6112, 0.2535], ["H", "2i", 0.2514, 0.9858, 0.8662], ["H", "2i", 0.2625, 0.8453, 0.7353], ["H", "2i", 0.3006, 0.4351, 0.8477], ["H", "2i", 0.3222, 0.0388, 0.686], ["H", "2i", 0.3188, 0.793, 0.4181], ["H", "2i", 0.3174, 0.5979, 0.0213], ["H", "2i", 0.3206, 0.8035, 1.0031], ["H", "2i", 0.3849, 0.9847, 0.38], ["H", "2i", 0.4328, 0.5179, 0.3601], ["H", "2i", 0.4546, 0.8392, 0.2491], ["H", "2i", 0.4613, 0.0883, 0.1609], ["H", "2i", 0.4315, 0.682, 0.8596], ["O", "2i", 0.074, 0.0194, 0.7593], ["O", "2i", 0.2033, 0.9165, 0.2952], ["O", "2i", 0.2152, 0.6051, 0.6876], ["O", "2i", 0.4669, 0.3181, 0.9741], ["F", "2i", 0.4166, 0.2756, 0.5189]], "relaxed_in": "r²SCAN+rVV10", "starting_structure": "a measured one from the Crystallography Open Database"}, "ground_state": {"method": "r²SCAN+rVV10", "program": "dft", "energy_above_hull_meV_per_atom": 249, "magnetic_order": "none"}, "notes_on_the_results": {"notes": ["Without the coupling, neither edge is a threefold level that lies clear of the other bands, so no split-off energy is given.", "The remaining notes are on the crystal's structure and ground state.", "Its volume ends 5% smaller than in the measured structure from which it began. The calculation leaves out thermal and zero-point expansion.", "In our tests on crystals of molecules, so narrow a gap in r²SCAN+rVV10 was typically 25 to 40% narrower than HSE06's, which may itself be too narrow."]}, "run_times": {"this_property": ["r²SCAN single point, 2 runs (80 atoms): 18 s (18 k-points) and 66 s (72 k-points) on 16 vCPUs (Intel Xeon).", "r²SCAN single point with band energies, 3 runs (80 atoms, 18 k-points): from 14 s (bands at 15 k-points) to 46 s (bands at 69 k-points) on 16 vCPUs (Intel Xeon), summing to 83 s.", "r²SCAN+SOC single point with band energies (80 atoms, 18 k-points, with a search for the band edges over many further k-points): 81 s on 16 vCPUs (Intel Xeon).", "Together these used 66 vCPU-minutes."]}}